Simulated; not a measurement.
{"formula": "Cr2RuRh", "space_group": "Cm", "property": "magnetocrystalline anisotropy and orbital moments", "method": {"name": "r²SCAN with spin–orbit coupling, in the projected form, by second variation, summed by tetrahedra, without the spins' canting", "program": "dft", "known_error": "On 20 ferromagnetic metals in our tests, given their measured structures and orders, it had the measured easy direction for 16 and the anisotropy constant within a factor of two for 10, but another order can reverse its sign. r²SCAN has no unique form for spins that can tilt. On 60 random magnets with small cells, in the DFT code but with smearing, older PAW data and coarser k-meshes, the spin–orbit part in its multicollinear form, which we trust less, differed from the projected form's by a median of 21%, and had the other sign for 6."}, "notes": ["These values belong to the calculated collinear order, which may well not be the real one, and another order would have others.", "The anisotropy is for 0 K, and includes the dipolar energy. We haven't tested the orbital moments against measurements.", "The remaining notes are on the crystal's structure and ground state.", "r²SCAN puts the magnetic metals Cr, Fe and Co too low in energy beside many of their compounds, so one that has been made can seem unstable, most of all where that element is among its competing phases.", "r²SCAN can give a metal moments that are too large, or that the real one lacks, and can choose the wrong order.", "r²SCAN's large moments on Cr made several metals' volumes over 5% too large in our tests."], "caution": "The crystal's structure or ground state is in some doubt; see the notes after the results.", "values": {"anisotropy_constant_MJ_per_m3": 1.23, "anisotropy_energy_meV_per_magnetic_atom": 0.21, "easy_axis": "b", "hard_axis": "[0.39 0 1]", "direction_is_clear_of_the_k_point_error": true, "orbital_moments_μB": {"spins along b": {"Cr1": 0.006, "Cr2": 0.007, "Ru": 0.001, "Rh": 0.003}, "spins along [−0.81 0 1]": {"Cr1": -0.006, "Cr2": -0.006, "Ru": 0.012, "Rh": -0.005}}}, "structure": {"cell": {"a": 9.654, "b": 2.74, "c": 4.577, "beta": 116.87}, "sites": [["Cr", "2a", 0, 0, 0], ["Cr", "2a", 0.2487, 0, 0.5826], ["Ru", "2a", 0.4999, 0, 0.5043], ["Rh", "2a", 0.7502, 0, 0.082]], "relaxed_in": "r²SCAN", "starting_structure": "a calculated one from the Alexandria database"}, "ground_state": {"method": "r²SCAN", "program": "dft", "energy_above_hull_meV_per_atom": 100, "magnetic_order": "ferrimagnetic"}, "notes_on_the_results": {"notes": ["In the calculated order, spins are opposed in all of the Cr1–Cr2 pairs at 2.66 Å and in all at 2.69 Å. An element's sites are numbered as they come in the structure. The real crystal's pattern can be another.", "Spin–orbit coupling is added to the collinear state by second variation. In r²SCAN the spin moments within atomic spheres are Cr1 −2.73, Cr2 2.80, Ru 0.08 μB.", "The easiest direction is b. Spins along [−0.81 0 1] cost 0.208 meV per magnetic atom more, and along [0.39 0 1], the hardest, 0.390. The barrier between the first two is K = 1.23 MJ/m³, to within about 0.08 from the k-points and how they are summed.", "In meV per magnetic atom, the energy along [−0.81 0 1] less that along b is made of +0.156 from spin–orbit coupling in second variation with smearing, +0.002 from removing the smearing and +0.050 from the dipolar fields between the atoms (without a sample's shape). Half the change in each element's spin–orbit energy is Cr +0.045, Ru +0.088, Rh +0.019. That splits what two elements cause together equally between them, and would add up to the first part if second order were exact.", "Orbital moments are means over a site's atoms, projected on orthogonalised (Löwdin) atomic orbitals, in second variation, and positive where parallel to the atom's spin.", "The dipolar part is summed over the spin density of the run without spin–orbit coupling. It leaves out each atom's field on itself, taking an atom to be all the points that lie nearest to it. With touching spheres as the atoms, it would be +0.053 meV per magnetic atom, in place of +0.050.", "In its projected form, r²SCAN sees the spin density only along the direction that is being tested, so a tilt of the spins away from that direction has no exchange field. Symmetry lets the spins cant when they lie along some of these directions. The projected form leaves out the energy of that canting, which can exceed the whole anisotropy, and reverse its sign.", "The finest k-mesh has 21,168 points. The directions' energies are summed on it by tetrahedra, which have no smearing but converge more slowly with the k-mesh. The density, the spin and orbital moments and the elements' shares have a Gaussian smearing of 0.1 eV. The PAW data and the cutoff, of 528 eV, are the defaults of the DFT code.", "The remaining notes are on the crystal's structure and ground state.", "The crystal's relaxation moved far from the starting structure."]}, "run_times": {"this_property": ["r²SCAN single point (4 atoms, 784 k-points, spin-polarised): 22 s on 4 vCPUs (Intel Xeon).", "NumPy and SciPy, dipolar sum over the spin density: 1 s on 4 vCPUs (Intel Xeon).", "r²SCAN single point with force-theorem magnetic anisotropy, continued from the converged state, 2 runs (4 atoms, 784 k-points, spin-polarised): 3.9 min (6,272-point k-mesh for the non-self-consistent bands) and 13 min (21,168-point k-mesh for the non-self-consistent bands) on 4 vCPUs (Intel Xeon).", "Together these used 71 vCPU-minutes."]}}